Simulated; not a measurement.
{"formula": "Tl3PaPu3S8", "space_group": "R-3m", "property": "orbital make-up of the electronic states", "method": {"name": "r²SCAN+rVV10, with Löwdin's projections of the states", "program": "our DFT code", "known_error": "In our tests on 61 crystals, our DFT code and VASP agreed within 0.05 eV on a centre and 1 point on a share nine times in ten, but another choice of orbitals often changes a share by 10 to 60% of itself, and typically moves a centre by 0.1 eV, or by 0.3 for an early metal's d and 0.7 for a metal's p."}, "notes": ["Our DFT code projects the states on free atoms' orbitals, made orthogonal by Löwdin's method, and our own script averages over energy, so counts and shares are approximate.", "A shell's centre is the mean energy of the middle 80% of its filled states, over all its element's atoms, and its marks are the means around their 10% and 90% points. Its count includes its share of the bonds, so a formally empty shell has one too.", "Energies are from the valence-band top, and states are counted down to −12 eV, or −17 for Tl 6s, Tl 6p, Pa 6d, Pu 6d and S 3p. A shell may have gaps between its marks, so its centre is a mean and needn't be a level. Weight in a distant band can pull a mark far out, and the centre too.", "In reality the 5f states of Pa and Pu are much changed by spin–orbit coupling and by correlation, which are left out, so their figures are only a rough guide.", "The shares of the highest filled and the lowest empty state are means over any states that are degenerate with them. Those within 0.3 eV can differ, since a flatter band nearby can outweigh that state.", "The rest of the states lies in shells that aren't named, such as most elements' outer s, or in no orbital, as between the atoms. Most metals' empty p shells aren't projected on, so their neighbours' counts and shares take in part of that weight.", "The d shells of Pa and Pu are wide enough to take in part of the neighbours' states, so their weight in the filled states can be too high.", "These states are calculated without spin–orbit coupling, which would split Tl 6p.", "The remaining notes are on the crystal's structure and ground state.", "Few compounds of Pa have been made, so a missing competing phase is likelier than usual.", "A partly filled 5f shell has several states in r²SCAN, and a calculation can end in one that is up to 0.1 eV per atom above the lowest, with another gap and another ranking of the magnetic orders.", "The ground state's moments on protactinium and plutonium are the spins alone, without the orbital moments that spin–orbit coupling brings. The real moments on protactinium and plutonium, and their order, may be quite different, or they may vanish.", "r²SCAN puts the filled 5f levels of protactinium and plutonium too high and the empty ones too low, so the real gap may be much wider than r²SCAN's.", "r²SCAN+rVV10 can choose the wrong magnetic order, or give one to a crystal that really has none."], "caution": "The crystal's structure or ground state is in some doubt; see the notes after the results.", "values": {"filled_shells": {"Tl 6s": {"electrons_per_atom": 1.9, "centre_eV": -5.37, "lower_mark_eV": -6.9, "upper_mark_eV": -2.3}, "Tl 6p": {"electrons_per_atom": 0.8, "centre_eV": null, "lower_mark_eV": null, "upper_mark_eV": -2.8}, "Pa 6d": {"electrons_per_atom": 2.4, "centre_eV": null, "lower_mark_eV": null, "upper_mark_eV": -2.8}, "Pa 5f": {"electrons_per_atom": 1.7, "centre_eV": -1.54, "lower_mark_eV": -3.7, "upper_mark_eV": 0.0}, "Pu 6d": {"electrons_per_atom": 2.0, "centre_eV": null, "lower_mark_eV": null, "upper_mark_eV": -2.7}, "Pu 5f": {"electrons_per_atom": 5.3, "centre_eV": -1.14, "lower_mark_eV": -2.6, "upper_mark_eV": -0.7}, "S 3p": {"electrons_per_atom": 4.5, "centre_eV": -3.51, "lower_mark_eV": -4.9, "upper_mark_eV": -2.5}}, "shares_within_0.3_eV_of_the_valence_band_top_percent": {"Pa 5f": 73, "Pu 5f": 19, "Pu 6d": 3, "Tl 6p": 2, "S 3p": 2, "the rest": 1}, "shares_within_0.3_eV_of_the_conduction_band_bottom_percent": {"Pu 5f": 79, "Pa 5f": 9, "Pu 6d": 4, "S 3p": 4, "Tl 6p": 2, "Pa 6d": 1, "the rest": 1}, "shares_of_the_highest_filled_state_percent": {"Pa 5f": 85, "Pu 5f": 12, "S 3p": 2, "Tl 6p": 1, "the rest": 1}, "shares_of_the_lowest_empty_state_percent": {"Pu 5f": 89, "Pu 6d": 5, "Tl 6p": 2, "Pa 6d": 1, "S 3p": 1, "the rest": 1}}, "structure": {"cell": {"a": 8.19, "c": 22.161}, "sites": [["Tl", "9d", 0.5, 0, 0.5], ["Pa", "3a", 0, 0, 0], ["Pu", "9e", 0.5, 0, 0], ["S", "6c", 0, 0, 0.2671], ["S", "18h", 0.1615, 0.8385, 0.0661]], "relaxed_in": "r²SCAN+rVV10", "starting_structure": "a calculated one from the Alexandria database"}, "ground_state": {"method": "r²SCAN+rVV10", "program": "our DFT code", "energy_above_hull_meV_per_atom": 36, "magnetic_order": "antiferromagnetic", "kind_of_order_is_decided_in_this_method": false}, "notes_on_the_results": {"notes": ["Part of Tl 6p lies far down, among the s bands, which pull its lower mark down to −13.1 eV, and can pull its centre too, which comes out at −5.18 eV, so neither is given as a value.", "Part of Pa 6d lies far down, among the s bands, which pull its lower mark down to −13.4 eV, and can pull its centre too, which comes out at −5.52 eV, so neither is given as a value.", "Part of Pu 6d lies far down, among the s bands, which pull its lower mark down to −13.3 eV, and can pull its centre too, which comes out at −5.55 eV, so neither is given as a value.", "The remaining notes are on the crystal's structure and ground state.", "The magnetic order is undecided, since the lowest states are too close to rank with confidence.", "The ground state's band edges weren't searched for again with spin–orbit coupling, so its gap with that may be too wide."]}, "run_times": {"this_property": ["Our DFT code, r²SCAN+rVV10 single point with density of states (30 atoms, 4×4×4 k-mesh, 8×8×8 k-mesh for the density of states, spin-polarised): 3.5 min on 16 vCPUs (Intel Xeon)."]}}